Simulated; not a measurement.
{"formula": "RbK2AgF6", "space_group": "P2_1/c", "property": "refractive index and optical absorption", "method": {"name": "r²SCAN by independent particles, moved to HSE06's gap, without excitons, local fields, phonons or spin–orbit coupling", "program": "dft", "known_error": "We have no test on magnets, and in our tests on 54 other crystals with direct gaps over 1.2 eV, it missed the refractive index measured below the gap by 3% on average."}, "notes": ["In a magnet one shift for all transitions is crude, and those within an ion's own shell, which colour many such crystals, are missing.", "The onsets share the error of HSE06's gap. We have no test on such magnets, and in our tests on 44 magnetic insulators of 3d metals HSE06 missed the measured gap by 0.7 eV on average.", "Coordinates of k are in the reciprocal axes of the conventional cell.", "The remaining notes are on the crystal's structure and ground state.", "r²SCAN can choose the wrong magnetic order, or give one to a crystal that really has none."], "caution": "The crystal's structure or ground state is in some doubt; see the notes after the results.", "values": {"refractive_index_at_long_wavelengths": 1.56, "electronic_permittivity": 2.42, "refractive_index_at_589_nm": 1.6, "refractive_index_at_589_nm_by_polarisation": {"at 13° from c": 1.59, "along b": 1.6, "at 21° from a": 1.6}, "birefringence_at_long_wavelengths": 0.011, "birefringence_at_589_nm": 0.013, "abbe_number": 18, "onset_of_direct_absorption_at_1_per_μm_eV": 4.06, "onset_above_band_gap_eV": 1.15, "onset_of_direct_absorption_at_10_per_μm_eV": 4.52, "direct_absorption_at_589_nm_per_μm": 0, "efficiency_of_an_ideal_solar_cell_0.5_μm_thick_by_direct_absorption_percent": 0.0}, "structure": {"cell": {"a": 6.222, "b": 6.671, "c": 10.649, "beta": 123.98}, "sites": [["Rb", "2a", 0, 0, 0], ["K", "4e", 0.2192, 0.0547, 0.7374], ["Ag", "2d", 0.5, 0, 0.5], ["F", "4e", 0.1847, 0.1643, 0.4603], ["F", "4e", 0.2561, 0.7489, 0.4111], ["F", "4e", 0.4106, 0.0807, 0.2872]], "relaxed_in": "r²SCAN", "starting_structure": "a calculated one from the Alexandria database"}, "ground_state": {"method": "r²SCAN", "program": "dft", "energy_above_hull_meV_per_atom": 20, "magnetic_order": "ferromagnetic", "kind_of_order_is_decided_in_this_method": false}, "notes_on_the_results": {"notes": ["Every transition is moved up by 1.59 eV, which makes the least direct gap 4.02 eV, as in HSE06. The band gap in HSE06 is 2.91 eV, and without a phonon or the flip of a spin nothing is absorbed between the two.", "The transition across r²SCAN's least direct gap, at the zone-boundary point k = (0.5, 0.5, −0.5), is forbidden or nearly so: its Kane energy 2|p|²/m is under 0.01 eV. The first transition at that point whose mean Kane energy is 1 eV or more lies 0.58 eV higher.", "The polarisations' onsets lie close together: their spread, from where one reaches 1 per μm to where all do, is 0.02 eV.", "Up to 11 eV, the mean ε₂, smoothed by 0.1 eV, has peaks of 4.5 at 4.7 eV and 5.9 at 5.6 eV.", "Sunlight (AM1.5G) offers 2.4 mA/cm² above the band gap of 2.91 eV, of which a film 500 nm thick on a mirror, with no reflection at its front, absorbs 0.0 by direct transitions. With only the radiative loss of a perfect absorber with that gap, a film's efficiency would be 0.0%.", "The remaining notes are on the crystal's structure and ground state.", "The magnetic order is undecided, since the lowest states are too close to rank with confidence.", "The gap depends on the order: in r²SCAN and on the same k-points, another state, with opposed spins and no net moment, has a gap that is 0.12 eV wider.", "Without a U, the gap in r²SCAN of a compound with moments on an open d shell can be several times too narrow."]}, "run_times": {"this_property": ["HSE06 single point with band energies (20 atoms, 24 k-points, bands at 6 k-points, spin-polarised): 60 s on 16 vCPUs (Intel Xeon).", "r²SCAN single point with independent-particle optics (20 atoms, 108 k-points, 163 bands, k·p interpolation between the k-points, spin-polarised): 92 s on 16 vCPUs (Intel Xeon).", "r²SCAN single point with independent-particle optics (20 atoms, 108 k-points, 1 k-point for the optics, 32 empty bands, spin-polarised): 43 s on 16 vCPUs (AMD EPYC).", "Together these used 52 vCPU-minutes."]}}